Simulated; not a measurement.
{"formula": "Na3InSb2", "space_group": "P2_1/c", "property": "relaxed structure and formation energy", "method": {"name": "r²SCAN+rVV10", "program": "dft"}, "notes": ["A learned potential took the relaxation's first steps, and DFT finished it. No distortion of lower symmetry was looked for, except any that an order of spins or orbitals brings, so the crystal may be unstable against one.", "The values with spin–orbit coupling rest on a further run, with no atom moved. All the others leave it out.", "The hull is built from a list of measured and predicted phases of these elements, in the same method. Most of those were relaxed by a learned potential and then loosely by DFT, which in a few left the potential's cell as it was.", "A label such as Na1 counts that element's sites, in the structure's order.", "The formation energy is relative to bcc Na, fcc In and rhombohedral Sb.", "Our list of phases has no other structure of this formula, so none was compared.", "Without spin–orbit coupling, a narrow gap in r²SCAN+rVV10 of a compound of Sb, Te, Hg or Tl can be too wide as well as too narrow.", "With spin–orbit coupling a gap in r²SCAN+rVV10 is usually too narrow, so it needn't be nearer the real one than the gap without."], "caution": "Some of these results are doubtful; see the notes after them.", "values": {"formation_energy_eV_per_atom": -0.513, "energy_above_hull_meV_per_atom": 0, "cohesive_energy_eV_per_atom": 2.45, "band_gap_eV": 0.68, "gap_is_direct": false, "least_direct_gap_eV": 0.82, "density_g_per_cm3": 4.21, "volume_Å3_per_atom": 28.07, "magnetic_order": "none", "formation_energy_with_spin_orbit_eV_per_atom": -0.515, "band_gap_with_spin_orbit_eV": 0.54, "least_direct_gap_with_spin_orbit_eV": 0.67, "dimensions_of_bonding": 3, "is_polar": false, "nearest_neighbours_Å": {"In–Sb": 2.86, "Na–Sb": 3.04}, "neighbours": {"Na1": "5 Sb (4 at 3.20 to 3.38 and 1 at 3.82 Å), 3 In (1 at 3.45, 1 at 3.53 and 1 at 3.76 Å) and 5 Na at 3.54 to 3.90 Å [1 more Sb at 4.26 Å]", "Na2": "4 Sb at 3.04 to 3.12 Å, 7 Na at 3.41 to 3.71 Å and 1 In at 3.57 Å", "Na3 and Na6": "5 Sb at 3.13 to 3.52 Å, 7 Na at 3.41 to 4.21 Å and 3 In at 3.60 to 3.89 Å", "Na4": "5 Sb (1 at 3.31, 3 at 3.33 and 1 at 3.68 Å), 3 In (1 at 3.51, 1 at 3.68 and 1 at 3.82 Å) and 5 Na at 3.56 to 3.92 Å", "Na5": "4 Sb at 3.04 to 3.13 Å, 2 In at 3.51 and 3.62 Å and 6 Na at 3.54 to 3.79 Å", "In1": "4 Sb at 2.87 to 2.96 Å and 8 Na at 3.45 to 3.76 Å", "In2": "4 Sb at 2.86 to 2.92 Å, 7 Na at 3.51 to 3.89 Å and 1 In at 3.61 Å", "Sb1, Sb2 and Sb4": "2 In at 2.87 to 2.96 Å and 7 Na at 3.04 to 3.68 Å [more Na from 4.26 Å]", "Sb3": "2 In at 2.86 and 2.92 Å and 7 Na at 3.04 to 3.82 Å [1 more Na at 4.43 Å]"}, "lowest_mixture_of_other_formulas": [{"formula": "Na7In2Sb5", "space_group": "P2_1/m", "share_of_atoms": 0.907, "formation_energy_eV_per_atom": -0.503, "structure_is_by_analogy": true}, {"formula": "NaIn2", "space_group": "Imma", "share_of_atoms": 0.056, "formation_energy_eV_per_atom": -0.219, "structure_is_from": "Alexandria"}, {"formula": "Na3Sb", "space_group": "P6_3/mmc", "share_of_atoms": 0.037, "formation_energy_eV_per_atom": -0.56, "structure_is_from": "the Materials Project"}], "energy_above_that_mixture_meV_per_atom": -23}, "measured": ["Measured at an unlisted temperature: a = 10.285 Å, b = 7.963 Å, c = 16.652 Å and β = 92.60° (Cordier and Ochmann, Zeitschrift für Kristallographie 195, 107, 1991; COD 8104414). The relaxed volume is 1.1% smaller. In the measured cell, the relaxed fractional coordinates put every atom within 0.06 Å of its measured place.", "Measured: volume 28.38 Å³/atom (diffraction)."], "structure": {"cell": {"a": 10.286, "b": 7.907, "c": 16.587, "beta": 92.92}, "sites": [["Na", "4e", 0.0626, 0.0104, 0.3935], ["Na", "4e", 0.1163, 0.1527, 0.047], ["Na", "4e", 0.1769, 0.5126, 0.3628], ["Na", "4e", 0.3131, 0.0294, 0.6473], ["Na", "4e", 0.3708, 0.1531, 0.2974], ["Na", "4e", 0.4295, 0.5313, 0.6081], ["In", "4e", 0.1399, 0.6471, 0.7079], ["In", "4e", 0.375, 0.6379, 0.9573], ["Sb", "4e", 0.093, 0.2201, 0.2261], ["Sb", "4e", 0.1496, 0.7388, 0.538], ["Sb", "4e", 0.3716, 0.2287, 0.4773], ["Sb", "4e", 0.3803, 0.7428, 0.7908]], "relaxed_in": "r²SCAN+rVV10", "before_relaxation": {"source": "a measured one from the Crystallography Open Database", "space_group": "P2_1/c", "cell": {"a": 10.285, "b": 7.963, "c": 16.652, "beta": 92.6}, "sites": [["Na", "4e", 0.064, 0.0088, 0.3933], ["Na", "4e", 0.1177, 0.1557, 0.0464], ["Na", "4e", 0.1765, 0.5098, 0.3623], ["Na", "4e", 0.313, 0.03, 0.648], ["Na", "4e", 0.372, 0.16, 0.2977], ["Na", "4e", 0.43, 0.5304, 0.6082], ["In", "4e", 0.1385, 0.651, 0.7088], ["In", "4e", 0.3739, 0.6377, 0.958], ["Sb", "4e", 0.0936, 0.2143, 0.2264], ["Sb", "4e", 0.1504, 0.7377, 0.5394], ["Sb", "4e", 0.3739, 0.2243, 0.4777], ["Sb", "4e", 0.3771, 0.7377, 0.7923]]}}, "notes_on_the_results": {"notes": ["With a gap as narrow as this crystal's, r²SCAN+rVV10 can put the wrong valley lowest, as it does in Ge.", "The relaxed crystal is itself among the listed phases, one from the Materials Project, and the Materials Project or the COD lists a sample in its space group.", "No moments survive from a start with parallel spins.", "The band gap is indirect, from Γ to a point near k = (0, 0.42, 0). The least direct gap lies at Γ. Here k is in the reciprocal axes of the conventional cell.", "Its band edges weren't searched for again with spin–orbit coupling, so its gap with that may be too wide."], "on_the_method": {"known_error": "On compounds with a large volume per atom in our tests, it missed measured formation enthalpies by 0.06 eV per atom and volumes by 1.7% on average. Its competing phases and elements may have used any of our builds. Put on one zero, their energies agreed within 0.13 meV per atom in nine of ten, but about one magnetic run in fifty ended in another state."}}, "run_times": {"relaxation_and_ground_state": ["The learned potential PET-MAD, first guess at the structure, which DFT may not use (48 atoms): 10 s on 4 vCPUs (AMD EPYC).", "r²SCAN+rVV10 single point, 3 runs (48 atoms): from 13 s (12 k-points) to 21 s (36 k-points) on 16 vCPUs, summing to 55 s.", "r²SCAN+rVV10 relaxation (48 atoms, 18 k-points, 5 steps): 41 s on 16 vCPUs (Intel Xeon).", "r²SCAN+rVV10 single point with band energies, 3 runs (48 atoms, 18 k-points): from 39 s (bands at 41 k-points) to 58 s (bands at 50 k-points) on 16 vCPUs, summing to 2.4 min.", "r²SCAN+rVV10+SOC single point with band energies (48 atoms, 12 k-points, bands at 14 k-points): 68 s on 16 vCPUs (Intel Xeon).", "Together these used 82 vCPU-minutes."]}}